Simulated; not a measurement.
{"formula": "CuInTeO6", "space_group": "P4_2nm", "property": "band gap", "method": {"name": "HSE06, without phonons or spin–orbit coupling, but for the values that name the coupling", "program": "dft", "known_error": "In our tests on nine magnetic oxides of copper, HSE06's gap was always wider than the measured one, by 1.4 eV on average."}, "notes": ["Whether the gap is direct is judged in the zone of the magnetic cell, which is twice as large as the crystal's primitive cell and folds its bands.", "That is with the moments along c, and is only an estimate, since a magnet's band edges may be other states in the two methods.", "The remaining notes are on the crystal's structure and ground state.", "r²SCAN can choose the wrong magnetic order, or give one to a crystal that really has none."], "values": {"band_gap_eV": 1.98, "gap_type": "indirect", "least_direct_gap_eV": 2.17, "band_gap_with_spin_orbit_eV": 1.98}, "structure": {"cell": {"a": 4.68, "c": 9.326}, "sites": [["Cu", "2a", 0, 0, 0], ["In", "2a", 0, 0, 0.3312], ["Te", "2a", 0, 0, 0.6653], ["O", "4c", 0.1809, 0.1809, 0.8282], ["O", "4c", 0.1983, 0.1983, 0.5132], ["O", "4c", 0.2072, 0.2072, 0.1583]], "relaxed_in": "r²SCAN", "starting_structure": "a calculated one from the Alexandria database"}, "ground_state": {"method": "r²SCAN", "program": "dft", "energy_above_hull_meV_per_atom": 61, "band_gap_eV": 0.71, "band_gap_with_spin_orbit_eV": 0.7, "magnetic_order": "antiferromagnetic"}, "notes_on_the_results": {"notes": ["Spin–orbit coupling doesn't change the gap in r²SCAN on this structure, and so is taken not to change HSE06's."]}, "run_times": {"this_property": ["HSE06 single point with band energies (36 atoms, 45 k-points, bands at 10 k-points, spin-polarised): 2.6 min on 32 vCPUs (AMD EPYC)."]}}